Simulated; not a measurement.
{"material": "amorphous B₂Hf₂O₇ on GaN", "family": "amorphous insulators on GaN and silicon carbide", "design": {"channel": "GaN", "host": "Hf", "guest": "B", "share": 0.5, "nitrogen": 0}, "what": "one periodic stack of amorphous B₂Hf₂O₇ and GaN(0001), with two interfaces", "formula": "Ga120Hf22B22H18N120O86", "method": "Quenched from the melt with the learned potential PET-MAD, and partly relaxed in r²SCAN with the channel's inner planes held. The barriers use this stack's line-up, HSE06 edges for the channel, and dielectric-dependent PBE0 edges for the vibrating glass. The channel is two mirrored halves, whose backs are capped with hydrogen and face each other across a gap.", "check_against_measurements": {"summary": "Barriers for holes were compared with 18 photoemission values from three groups, mostly of simple oxides on GaN. A change of insulator within one group's values was 0.63 eV off, against 1.03 eV for predicting no change, but among the metal oxides alone it was hardly better than predicting no change. Barriers for electrons failed the same check (1.6 eV off, no better than no change), and oxynitrides, the interface's own dipole and the other properties are unchecked.", "properties": {"barrier for holes": {"bar": "missed, with an error in a change of 0.63 eV, where 0.5 was allowed and predicting no change gives 1.03", "least_change_taken_as_resolved": "0.65 eV"}}, "failed": {"barrier for electrons": "an error in a change of 1.63 eV, against a bar of 0.50 and 1.60 for predicting no change"}}, "known_limit": "Against 12 measured cases on GaN and SiC, ten of this method's conduction edges were within about 0.8 eV, as often high as low. MgO's was about 3 eV too low, and that of an oxide of Al and Ti 1.5 eV too high. So a change in the barrier for electrons between insulators was no better than predicting none.", "caveats": ["By our own rule, a cell is partly crystallised if its cations' strongest Bragg peak is over half a perfect crystal's. Glassy ones have 0.15 to 0.4 of it, and some lie between.", "The hybrid's gaps of these glasses can miss those of real films by about 2 eV either way. Silica's is 9.9 eV against a measured 8.9 (Afanas'ev and Stesmans, 2000), and MgO's barriers on GaN are 2.3 eV for holes and 0.1 for electrons, against a measured 1.2 and 2.8 (Supardan and colleagues, 2019)."], "against_photoemission": "This very pair wasn't compared. In the check's HfO₂ on GaN, the barrier for holes is 0.31 eV above the median of 2 series of measurements (whose values span 1.3 eV). This design may miss by another amount.", "quench_ps": 13.8, "partly_crystallised": false, "strongest_bragg_peak_of_the_cations": 0.158, "barriers_ev": {"electrons": 2.997, "holes": 1.173}, "r2scan_gap_at_one_k_point_ev": 2.209, "largest_force_left_ev_angstrom": 0.236, "structure_from_learned_potential": {"lattice_angstrom": [[9.567, 5.524, 0.0], [-9.567, 5.524, 0.0], [0.0, 0.0, 47.182]], "sites_fractional": [["Ga", 0.9937, 0.4923, 0.5938], ["Ga", 0.1644, 0.8232, 0.5948], ["Ga", 0.004, 0.0014, 0.5952], ["Ga", 0.1615, 0.333, 0.595], ["Ga", 0.3287, 0.662, 0.5938], ["Ga", 0.33, 0.1641, 0.5952], ["Ga", 0.4954, 0.4949, 0.5975], ["Ga", 0.6636, 0.8395, 0.5958], ["Ga", 0.4885, 0.993, 0.5917], ["Ga", 0.6653, 0.3272, 0.5929], ["Ga", 0.8287, 0.6604, 0.5952], ["Ga", 0.8375, 0.1669, 0.5911], ["N", 0.1604, 0.6594, 0.5802], ["N", 0.3229, 0.9953, 0.5802], ["N", 0.1675, 0.1693, 0.5811], ["N", 0.3317, 0.4963, 0.5818], ["N", 0.4952, 0.8292, 0.5805], ["N", 0.4981, 0.3306, 0.5819], ["N", 0.6612, 0.6675, 0.5838], ["N", 0.8351, 0.9967, 0.5811], ["N", 0.663, 0.1579, 0.5801], ["N", 0.8296, 0.4951, 0.5798], ["N", 0.9984, 0.8293, 0.5829], ["N", 0.0006, 0.3323, 0.5786], ["Ga", 0.1657, 0.6657, 0.5394], ["Ga", 0.3312, 0.9996, 0.5392], ["Ga", 0.1668, 0.1675, 0.5399], ["Ga", 0.3331, 0.499, 0.5402], ["Ga", 0.4997, 0.8324, 0.5393], ["Ga", 0.4994, 0.3333, 0.5402], ["Ga", 0.6653, 0.6665, 0.5409], ["Ga", 0.8338, 0.9989, 0.5396], ["Ga", 0.6664, 0.1659, 0.539], ["Ga", 0.8334, 0.4995, 0.5392], ["Ga", 0.0, 0.8328, 0.5405], ["Ga", 0.0011, 0.334, 0.5385], ["N", 0.0, 0.5, 0.5261], ["N", 0.1667, 0.8333, 0.5261], ["N", 0.0, 0.0, 0.5261], ["N", 0.1667, 0.3333, 0.5261], ["N", 0.3333, 0.6667, 0.5261], ["N", 0.3333, 0.1667, 0.5261], ["N", 0.5, 0.5, 0.5261], ["N", 0.6667, 0.8333, 0.5261], ["N", 0.5, 0.0, 0.5261], ["N", 0.6667, 0.3333, 0.5261], ["N", 0.8333, 0.6667, 0.5261], ["N", 0.8333, 0.1667, 0.5261], ["Ga", 0.0, 0.5, 0.4846], ["Ga", 0.1667, 0.8333, 0.4846], ["Ga", 0.0, 0.0, 0.4846], ["Ga", 0.1667, 0.3333, 0.4846], ["Ga", 0.3333, 0.6667, 0.4846], ["Ga", 0.3333, 0.1667, 0.4846], ["Ga", 0.5, 0.5, 0.4846], ["Ga", 0.6667, 0.8333, 0.4846], ["Ga", 0.5, 0.0, 0.4846], ["Ga", 0.6667, 0.3333, 0.4846], ["Ga", 0.8333, 0.6667, 0.4846], ["Ga", 0.8333, 0.1667, 0.4846], ["N", 0.1667, 0.6667, 0.471], ["N", 0.3333, 1.0, 0.471], ["N", 0.1667, 0.1667, 0.471], ["N", 0.3333, 0.5, 0.471], ["N", 0.5, 0.8333, 0.471], ["N", 0.5, 0.3333, 0.471], ["N", 0.6667, 0.6667, 0.471], ["N", 0.8333, 1.0, 0.471], ["N", 0.6667, 0.1667, 0.471], ["N", 0.8333, 0.5, 0.471], ["N", 0.0, 0.8333, 0.471], ["N", 1.0, 0.3333, 0.471], ["Ga", 0.1667, 0.6667, 0.4295], ["Ga", 0.3333, 1.0, 0.4295], ["Ga", 0.1667, 0.1667, 0.4295], ["Ga", 0.3333, 0.5, 0.4295], ["Ga", 0.5, 0.8333, 0.4295], ["Ga", 0.5, 0.3333, 0.4295], ["Ga", 0.6667, 0.6667, 0.4295], ["Ga", 0.8333, 1.0, 0.4295], ["Ga", 0.6667, 0.1667, 0.4295], ["Ga", 0.8333, 0.5, 0.4295], ["Ga", 0.0, 0.8333, 0.4295], ["Ga", 1.0, 0.3333, 0.4295], ["N", 0.0, 0.5, 0.416], ["N", 0.1667, 0.8333, 0.416], ["N", 0.0, 0.0, 0.416], ["N", 0.1667, 0.3333, 0.416], ["N", 0.3333, 0.6667, 0.416], ["N", 0.3333, 0.1667, 0.416], ["N", 0.5, 0.5, 0.416], ["N", 0.6667, 0.8333, 0.416], ["N", 0.5, 0.0, 0.416], ["N", 0.6667, 0.3333, 0.416], ["N", 0.8333, 0.6667, 0.416], ["N", 0.8333, 0.1667, 0.416], ["Ga", 0.0, 0.5, 0.3745], ["Ga", 0.1667, 0.8333, 0.3745], ["Ga", 0.0, 0.0, 0.3745], ["Ga", 0.1667, 0.3333, 0.3745], ["Ga", 0.3333, 0.6667, 0.3745], ["Ga", 0.3333, 0.1667, 0.3745], ["Ga", 0.5, 0.5, 0.3745], ["Ga", 0.6667, 0.8333, 0.3745], ["Ga", 0.5, 0.0, 0.3745], ["Ga", 0.6667, 0.3333, 0.3745], ["Ga", 0.8333, 0.6667, 0.3745], ["Ga", 0.8333, 0.1667, 0.3745], ["N", 0.1667, 0.6667, 0.3609], ["N", 0.3333, 1.0, 0.3609], ["N", 0.1667, 0.1667, 0.3609], ["N", 0.3333, 0.5, 0.3609], ["N", 0.5, 0.8333, 0.3609], ["N", 0.5, 0.3333, 0.3609], ["N", 0.6667, 0.6667, 0.3609], ["N", 0.8333, 1.0, 0.3609], ["N", 0.6667, 0.1667, 0.3609], ["N", 0.8333, 0.5, 0.3609], ["N", 0.0, 0.8333, 0.3609], ["N", 1.0, 0.3333, 0.3609], ["H", 0.3333, 1.0, 0.3393], ["H", 0.1667, 0.1667, 0.3393], ["H", 0.3333, 0.5, 0.3393], ["H", 0.5, 0.8333, 0.3393], ["H", 0.6667, 0.6667, 0.3393], ["H", 0.6667, 0.1667, 0.3393], ["H", 0.8333, 0.5, 0.3393], ["H", 0.0, 0.8333, 0.3393], ["H", 1.0, 0.3333, 0.3393], ["Ga", 0.9977, 0.4997, 0.9999], ["Ga", 0.1607, 0.8326, 0.0021], ["Ga", 0.0027, 0.9997, 0.0013], ["Ga", 0.1684, 0.3346, 0.998], ["Ga", 0.3384, 0.6874, 0.0002], ["Ga", 0.3312, 0.1681, 0.0007], ["Ga", 0.4954, 0.4956, 0.0029], ["Ga", 0.6731, 0.8312, 0.0042], ["Ga", 0.487, 0.9864, 0.9995], ["Ga", 0.6607, 0.3311, 0.9965], ["Ga", 0.8279, 0.6605, 0.0015], ["Ga", 0.8238, 0.1528, 0.9989], ["N", 0.165, 0.6664, 0.014], ["N", 0.3302, 0.0014, 0.0141], ["N", 0.1663, 0.1705, 0.0143], ["N", 0.3301, 0.5088, 0.0122], ["N", 0.5099, 0.8358, 0.0154], ["N", 0.4992, 0.3301, 0.0147], ["N", 0.6623, 0.661, 0.0153], ["N", 0.8365, 0.9985, 0.0151], ["N", 0.6585, 0.1606, 0.0104], ["N", 0.8285, 0.4937, 0.013], ["N", 0.9925, 0.8273, 0.0146], ["N", 0.9948, 0.3266, 0.0105], ["Ga", 0.1665, 0.6663, 0.0553], ["Ga", 0.3336, 0.0011, 0.0552], ["Ga", 0.1671, 0.1677, 0.0551], ["Ga", 0.3322, 0.5012, 0.0545], ["Ga", 0.5009, 0.8336, 0.0561], ["Ga", 0.5005, 0.3321, 0.0553], ["Ga", 0.6662, 0.6657, 0.0562], ["Ga", 0.8346, 0.0008, 0.0559], ["Ga", 0.6653, 0.1663, 0.0536], ["Ga", 0.8321, 0.4984, 0.0546], ["Ga", 0.999, 0.8326, 0.0556], ["Ga", 0.9997, 0.3319, 0.0538], ["N", 0.0, 0.5, 0.0686], ["N", 0.1667, 0.8333, 0.0686], ["N", 0.0, 0.0, 0.0686], ["N", 0.1667, 0.3333, 0.0686], ["N", 0.3333, 0.6667, 0.0686], ["N", 0.3333, 0.1667, 0.0686], ["N", 0.5, 0.5, 0.0686], ["N", 0.6667, 0.8333, 0.0686], ["N", 0.5, 0.0, 0.0686], ["N", 0.6667, 0.3333, 0.0686], ["N", 0.8333, 0.6667, 0.0686], ["N", 0.8333, 0.1667, 0.0686], ["Ga", 0.0, 0.5, 0.1101], ["Ga", 0.1667, 0.8333, 0.1101], ["Ga", 0.0, 0.0, 0.1101], ["Ga", 0.1667, 0.3333, 0.1101], ["Ga", 0.3333, 0.6667, 0.1101], ["Ga", 0.3333, 0.1667, 0.1101], ["Ga", 0.5, 0.5, 0.1101], ["Ga", 0.6667, 0.8333, 0.1101], ["Ga", 0.5, 0.0, 0.1101], ["Ga", 0.6667, 0.3333, 0.1101], ["Ga", 0.8333, 0.6667, 0.1101], ["Ga", 0.8333, 0.1667, 0.1101], ["N", 0.1667, 0.6667, 0.1237], ["N", 0.3333, 1.0, 0.1237], ["N", 0.1667, 0.1667, 0.1237], ["N", 0.3333, 0.5, 0.1237], ["N", 0.5, 0.8333, 0.1237], ["N", 0.5, 0.3333, 0.1237], ["N", 0.6667, 0.6667, 0.1237], ["N", 0.8333, 1.0, 0.1237], ["N", 0.6667, 0.1667, 0.1237], ["N", 0.8333, 0.5, 0.1237], ["N", 0.0, 0.8333, 0.1237], ["N", 1.0, 0.3333, 0.1237], ["Ga", 0.1667, 0.6667, 0.1651], ["Ga", 0.3333, 1.0, 0.1651], ["Ga", 0.1667, 0.1667, 0.1651], ["Ga", 0.3333, 0.5, 0.1651], ["Ga", 0.5, 0.8333, 0.1651], ["Ga", 0.5, 0.3333, 0.1651], ["Ga", 0.6667, 0.6667, 0.1651], ["Ga", 0.8333, 1.0, 0.1651], ["Ga", 0.6667, 0.1667, 0.1651], ["Ga", 0.8333, 0.5, 0.1651], ["Ga", 0.0, 0.8333, 0.1651], ["Ga", 1.0, 0.3333, 0.1651], ["N", 0.0, 0.5, 0.1787], ["N", 0.1667, 0.8333, 0.1787], ["N", 0.0, 0.0, 0.1787], ["N", 0.1667, 0.3333, 0.1787], ["N", 0.3333, 0.6667, 0.1787], ["N", 0.3333, 0.1667, 0.1787], ["N", 0.5, 0.5, 0.1787], ["N", 0.6667, 0.8333, 0.1787], ["N", 0.5, 0.0, 0.1787], ["N", 0.6667, 0.3333, 0.1787], ["N", 0.8333, 0.6667, 0.1787], ["N", 0.8333, 0.1667, 0.1787], ["Ga", 0.0, 0.5, 0.2202], ["Ga", 0.1667, 0.8333, 0.2202], ["Ga", 0.0, 0.0, 0.2202], ["Ga", 0.1667, 0.3333, 0.2202], ["Ga", 0.3333, 0.6667, 0.2202], ["Ga", 0.3333, 0.1667, 0.2202], ["Ga", 0.5, 0.5, 0.2202], ["Ga", 0.6667, 0.8333, 0.2202], ["Ga", 0.5, 0.0, 0.2202], ["Ga", 0.6667, 0.3333, 0.2202], ["Ga", 0.8333, 0.6667, 0.2202], ["Ga", 0.8333, 0.1667, 0.2202], ["N", 0.1667, 0.6667, 0.2338], ["N", 0.3333, 1.0, 0.2338], ["N", 0.1667, 0.1667, 0.2338], ["N", 0.3333, 0.5, 0.2338], ["N", 0.5, 0.8333, 0.2338], ["N", 0.5, 0.3333, 0.2338], ["N", 0.6667, 0.6667, 0.2338], ["N", 0.8333, 1.0, 0.2338], ["N", 0.6667, 0.1667, 0.2338], ["N", 0.8333, 0.5, 0.2338], ["N", 0.0, 0.8333, 0.2338], ["N", 1.0, 0.3333, 0.2338], ["H", 0.3333, 1.0, 0.2554], ["H", 0.1667, 0.1667, 0.2554], ["H", 0.3333, 0.5, 0.2554], ["H", 0.5, 0.8333, 0.2554], ["H", 0.6667, 0.6667, 0.2554], ["H", 0.6667, 0.1667, 0.2554], ["H", 0.8333, 0.5, 0.2554], ["H", 0.0, 0.8333, 0.2554], ["H", 1.0, 0.3333, 0.2554], ["O", 0.8215, 0.9467, 0.867], ["O", 0.7698, 0.639, 0.9634], ["O", 0.0017, 0.52, 0.9618], ["Hf", 0.3208, 0.0795, 0.7258], ["Hf", 0.7816, 0.0697, 0.8885], ["B", 0.3454, 0.3328, 0.9539], ["B", 0.9748, 0.398, 0.9046], ["O", 0.3848, 0.8473, 0.9707], ["O", 0.9227, 0.3238, 0.7254], ["O", 0.9665, 0.321, 0.6717], ["Hf", 0.1925, 0.2219, 0.663], ["B", 0.7691, 0.9629, 0.9489], ["O", 0.4969, 0.8653, 0.735], ["B", 0.8256, 0.3065, 0.7468], ["O", 0.2365, 0.5527, 0.721], ["O", 0.8147, 0.6116, 0.6318], ["O", 0.9163, 0.5627, 0.687], ["Hf", 0.6559, 0.1173, 0.649], ["B", 0.339, 0.4973, 0.8575], ["O", 0.8528, 0.7634, 0.7201], ["O", 0.9197, 0.6044, 0.8126], ["O", 0.3164, 0.933, 0.9267], ["O", 0.5889, 0.0253, 0.887], ["O", 0.788, 0.9559, 0.9207], ["O", 0.1651, 0.8497, 0.9637], ["Hf", 0.3537, 0.9282, 0.7963], ["O", 0.0013, 0.8492, 0.912], ["O", 0.6859, 0.6713, 0.9216], ["O", 0.3797, 0.3549, 0.9233], ["O", 0.9828, 0.4531, 0.6319], ["O", 0.3119, 0.148, 0.6347], ["O", 0.2377, 0.4039, 0.8754], ["B", 0.9765, 0.9511, 0.6578], ["O", 0.749, 0.0222, 0.6751], ["B", 0.4276, 0.3585, 0.838], ["B", 0.7478, 0.9292, 0.6544], ["O", 0.4497, 0.4787, 0.8513], ["O", 0.4746, 0.4552, 0.9648], ["O", 0.7326, 0.3583, 0.8525], ["Hf", 0.9186, 0.1535, 0.7022], ["O", 0.4976, 0.2926, 0.8473], ["O", 0.0528, 0.8794, 0.6668], ["B", 0.6138, 0.3431, 0.8647], ["Hf", 0.1449, 0.9982, 0.9358], ["O", 0.2326, 0.7627, 0.7714], ["B", 0.9817, 0.3281, 0.641], ["O", 0.9343, 0.7402, 0.7751], ["O", 0.3113, 0.6581, 0.632], ["O", 0.2209, 0.6861, 0.9399], ["Hf", 0.5987, 0.4403, 0.9308], ["Hf", 0.1835, 0.3243, 0.9128], ["B", 0.2722, 0.8283, 0.9499], ["O", 0.3448, 0.0621, 0.7692], ["O", 0.8561, 0.1982, 0.63], ["O", 0.7058, 0.2618, 0.6837], ["O", 0.1149, 0.3201, 0.6343], ["O", 0.3195, 0.1916, 0.9618], ["O", 0.105, 0.9468, 0.7318], ["O", 0.5466, 0.6514, 0.797], ["O", 0.202, 0.8013, 0.6346], ["Hf", 0.3049, 0.4065, 0.7268], ["Hf", 0.838, 0.8053, 0.8911], ["O", 0.9192, 0.4736, 0.8968], ["O", 0.2724, 0.0198, 0.8716], ["B", 0.728, 0.7162, 0.9492], ["O", 0.1892, 0.6525, 0.6732], ["O", 0.4469, 0.4552, 0.6353], ["O", 0.8473, 0.6713, 0.8669], ["Hf", 0.907, 0.539, 0.8571], ["O", 0.7397, 0.8502, 0.7771], ["B", 0.1051, 0.5625, 0.9427], ["O", 0.8345, 0.423, 0.7584], ["Hf", 0.2442, 0.1736, 0.7846], ["Hf", 0.0135, 0.7732, 0.7035], ["B", 0.2314, 0.6968, 0.6461], ["O", 0.6683, 0.2969, 0.6316], ["O", 0.2195, 0.3455, 0.959], ["O", 0.9432, 0.2652, 0.896], ["O", 0.2799, 0.124, 0.6862], ["O", 0.7146, 0.8264, 0.9624], ["O", 0.4675, 0.0086, 0.6302], ["Hf", 0.2932, 0.7516, 0.7306], ["Hf", 0.7614, 0.4656, 0.6587], ["O", 0.7772, 0.0725, 0.9624], ["Hf", 0.3021, 0.9914, 0.6585], ["O", 0.5305, 0.1991, 0.7208], ["O", 0.1295, 0.2787, 0.7034], ["O", 0.4604, 0.5536, 0.7508], ["O", 0.0645, 0.6428, 0.7302], ["B", 0.2856, 0.9972, 0.8439], ["O", 0.3582, 0.9214, 0.8401], ["O", 0.7314, 0.1749, 0.7546], ["O", 0.2833, 0.7275, 0.8827], ["O", 0.1046, 0.5883, 0.8498], ["O", 0.1914, 0.3444, 0.7666], ["O", 0.0484, 0.0473, 0.7819], ["O", 0.0439, 0.0371, 0.633], ["O", 0.2461, 0.0248, 0.8185], ["B", 0.5778, 0.1817, 0.6965], ["O", 0.5406, 0.9591, 0.7923], ["O", 0.3134, 0.2415, 0.7427], ["O", 0.0901, 0.4532, 0.9234], ["O", 0.8263, 0.8672, 0.6541], ["O", 0.3641, 0.4066, 0.682], ["O", 0.7685, 0.7049, 0.8114], ["O", 0.2638, 0.8821, 0.7049], ["B", 0.6847, 0.7363, 0.7949], ["O", 0.0745, 0.4628, 0.785], ["Hf", 0.3801, 0.9276, 0.8867], ["B", 0.8727, 0.6879, 0.8009], ["B", 0.2354, 0.6394, 0.8599], ["Hf", 0.0492, 0.4934, 0.6974], ["O", 0.1128, 0.1296, 0.9117], ["B", 0.4775, 0.4506, 0.6632], ["Hf", 0.928, 0.9063, 0.7524], ["O", 0.3304, 0.6076, 0.8476], ["O", 0.0078, 0.0626, 0.6791], ["O", 0.4944, 0.0633, 0.6795], ["O", 0.3167, 0.5708, 0.7866], ["O", 0.6119, 0.3771, 0.8928], ["O", 0.6584, 0.9139, 0.6324], ["O", 0.5988, 0.4688, 0.6738], ["B", 0.4428, 0.5904, 0.7772], ["B", 0.1909, 0.455, 0.7798], ["O", 0.846, 0.0227, 0.7351], ["Hf", 0.6575, 0.9741, 0.7597], ["Hf", 0.0048, 0.5854, 0.7727], ["O", 0.3388, 0.3082, 0.8156], ["O", 0.0115, 0.9918, 0.9634], ["O", 0.6484, 0.341, 0.9578]]}, "structure_after_r2scan": {"lattice_angstrom": [[9.567, 5.524, 0.0], [-9.567, 5.524, 0.0], [0.0, 0.0, 47.182]], "sites_fractional": [["Ga", 0.9967, 0.4968, 0.5933], ["Ga", 0.1683, 0.8282, 0.5945], ["Ga", 0.0081, 0.0047, 0.5961], ["Ga", 0.165, 0.3369, 0.5951], ["Ga", 0.3318, 0.6653, 0.5937], ["Ga", 0.3337, 0.1676, 0.5952], ["Ga", 0.4999, 0.4983, 0.5968], ["Ga", 0.6682, 0.843, 0.5965], ["Ga", 0.4929, 0.9965, 0.5923], ["Ga", 0.6687, 0.3297, 0.5934], ["Ga", 0.8343, 0.6644, 0.5953], ["Ga", 0.8419, 0.1707, 0.5919], ["N", 0.1637, 0.6633, 0.58], ["N", 0.328, 0.9996, 0.5803], ["N", 0.1704, 0.1725, 0.5813], ["N", 0.3352, 0.4995, 0.5817], ["N", 0.4998, 0.8327, 0.5809], ["N", 0.502, 0.3332, 0.5818], ["N", 0.6663, 0.671, 0.584], ["N", 0.8392, 0.0004, 0.5815], ["N", 0.6673, 0.1612, 0.5803], ["N", 0.8315, 0.4976, 0.5797], ["N", 0.0025, 0.834, 0.5826], ["N", 0.004, 0.3359, 0.5788], ["Ga", 0.166, 0.6662, 0.5393], ["Ga", 0.332, 0.0001, 0.5393], ["Ga", 0.1671, 0.1678, 0.5401], ["Ga", 0.3333, 0.4993, 0.5402], ["Ga", 0.5003, 0.833, 0.5396], ["Ga", 0.5, 0.3334, 0.5402], ["Ga", 0.6663, 0.6672, 0.541], ["Ga", 0.8344, 0.9994, 0.54], ["Ga", 0.6669, 0.1662, 0.5392], ["Ga", 0.8333, 0.4997, 0.5393], ["Ga", 0.0005, 0.8337, 0.5405], ["Ga", 0.0013, 0.3343, 0.5386], ["N", 0.0, 0.5, 0.5261], ["N", 0.1667, 0.8333, 0.5261], ["N", 0.0, 0.0, 0.5261], ["N", 0.1667, 0.3333, 0.5261], ["N", 0.3333, 0.6667, 0.5261], ["N", 0.3333, 0.1667, 0.5261], ["N", 0.5, 0.5, 0.5261], ["N", 0.6667, 0.8333, 0.5261], ["N", 0.5, 0.0, 0.5261], ["N", 0.6667, 0.3333, 0.5261], ["N", 0.8333, 0.6667, 0.5261], ["N", 0.8333, 0.1667, 0.5261], ["Ga", 0.0, 0.5, 0.4846], ["Ga", 0.1667, 0.8333, 0.4846], ["Ga", 0.0, 0.0, 0.4846], ["Ga", 0.1667, 0.3333, 0.4846], ["Ga", 0.3333, 0.6667, 0.4846], ["Ga", 0.3333, 0.1667, 0.4846], ["Ga", 0.5, 0.5, 0.4846], ["Ga", 0.6667, 0.8333, 0.4846], ["Ga", 0.5, 0.0, 0.4846], ["Ga", 0.6667, 0.3333, 0.4846], ["Ga", 0.8333, 0.6667, 0.4846], ["Ga", 0.8333, 0.1667, 0.4846], ["N", 0.1667, 0.6667, 0.471], ["N", 0.3333, 1.0, 0.471], ["N", 0.1667, 0.1667, 0.471], ["N", 0.3333, 0.5, 0.471], ["N", 0.5, 0.8333, 0.471], ["N", 0.5, 0.3333, 0.471], ["N", 0.6667, 0.6667, 0.471], ["N", 0.8333, 1.0, 0.471], ["N", 0.6667, 0.1667, 0.471], ["N", 0.8333, 0.5, 0.471], ["N", 0.0, 0.8333, 0.471], ["N", 1.0, 0.3333, 0.471], ["Ga", 0.1667, 0.6667, 0.4295], ["Ga", 0.3333, 1.0, 0.4295], ["Ga", 0.1667, 0.1667, 0.4295], ["Ga", 0.3333, 0.5, 0.4295], ["Ga", 0.5, 0.8333, 0.4295], ["Ga", 0.5, 0.3333, 0.4295], ["Ga", 0.6667, 0.6667, 0.4295], ["Ga", 0.8333, 1.0, 0.4295], ["Ga", 0.6667, 0.1667, 0.4295], ["Ga", 0.8333, 0.5, 0.4295], ["Ga", 0.0, 0.8333, 0.4295], ["Ga", 1.0, 0.3333, 0.4295], ["N", 0.0, 0.5, 0.416], ["N", 0.1667, 0.8333, 0.416], ["N", 0.0, 0.0, 0.416], ["N", 0.1667, 0.3333, 0.416], ["N", 0.3333, 0.6667, 0.416], ["N", 0.3333, 0.1667, 0.416], ["N", 0.5, 0.5, 0.416], ["N", 0.6667, 0.8333, 0.416], ["N", 0.5, 0.0, 0.416], ["N", 0.6667, 0.3333, 0.416], ["N", 0.8333, 0.6667, 0.416], ["N", 0.8333, 0.1667, 0.416], ["Ga", 0.0, 0.5, 0.3745], ["Ga", 0.1667, 0.8333, 0.3745], ["Ga", 0.0, 0.0, 0.3745], ["Ga", 0.1667, 0.3333, 0.3745], ["Ga", 0.3333, 0.6667, 0.3745], ["Ga", 0.3333, 0.1667, 0.3745], ["Ga", 0.5, 0.5, 0.3745], ["Ga", 0.6667, 0.8333, 0.3745], ["Ga", 0.5, 0.0, 0.3745], ["Ga", 0.6667, 0.3333, 0.3745], ["Ga", 0.8333, 0.6667, 0.3745], ["Ga", 0.8333, 0.1667, 0.3745], ["N", 0.1667, 0.6667, 0.3609], ["N", 0.3333, 1.0, 0.3609], ["N", 0.1667, 0.1667, 0.3609], ["N", 0.3333, 0.5, 0.3609], ["N", 0.5, 0.8333, 0.3609], ["N", 0.5, 0.3333, 0.3609], ["N", 0.6667, 0.6667, 0.3609], ["N", 0.8333, 1.0, 0.3609], ["N", 0.6667, 0.1667, 0.3609], ["N", 0.8333, 0.5, 0.3609], ["N", 0.0, 0.8333, 0.3609], ["N", 1.0, 0.3333, 0.3609], ["H", 0.3333, 1.0, 0.3393], ["H", 0.1667, 0.1667, 0.3393], ["H", 0.3333, 0.5, 0.3393], ["H", 0.5, 0.8333, 0.3393], ["H", 0.6667, 0.6667, 0.3393], ["H", 0.6667, 0.1667, 0.3393], ["H", 0.8333, 0.5, 0.3393], ["H", 0.0, 0.8333, 0.3393], ["H", 1.0, 0.3333, 0.3393], ["Ga", 0.9992, 0.5024, 0.9998], ["Ga", 0.1623, 0.8353, 0.0015], ["Ga", 0.0044, 0.0022, 0.0007], ["Ga", 0.1706, 0.3368, 0.9978], ["Ga", 0.3394, 0.6892, 0.0001], ["Ga", 0.333, 0.1703, 0.0006], ["Ga", 0.497, 0.4984, 0.003], ["Ga", 0.6746, 0.8338, 0.0038], ["Ga", 0.4882, 0.9889, 0.9991], ["Ga", 0.6619, 0.3332, 0.9965], ["Ga", 0.8295, 0.6628, 0.001], ["Ga", 0.8253, 0.1554, 0.9988], ["N", 0.1668, 0.6695, 0.014], ["N", 0.3316, 0.0036, 0.0141], ["N", 0.1678, 0.1726, 0.0142], ["N", 0.3313, 0.5108, 0.0123], ["N", 0.511, 0.8378, 0.0151], ["N", 0.5007, 0.3324, 0.0147], ["N", 0.6644, 0.6639, 0.0151], ["N", 0.8381, 0.0006, 0.015], ["N", 0.6599, 0.1627, 0.0106], ["N", 0.8299, 0.4961, 0.013], ["N", 0.9941, 0.8298, 0.0143], ["N", 0.9967, 0.3292, 0.0104], ["Ga", 0.1667, 0.6669, 0.0552], ["Ga", 0.3336, 0.0014, 0.0551], ["Ga", 0.1671, 0.1678, 0.055], ["Ga", 0.3322, 0.5015, 0.0544], ["Ga", 0.5011, 0.8339, 0.056], ["Ga", 0.5006, 0.3322, 0.0552], ["Ga", 0.6665, 0.6661, 0.056], ["Ga", 0.8349, 0.0009, 0.0557], ["Ga", 0.6651, 0.1665, 0.0535], ["Ga", 0.8321, 0.4988, 0.0545], ["Ga", 0.999, 0.8329, 0.0553], ["Ga", 0.9999, 0.3322, 0.0536], ["N", 0.0, 0.5, 0.0686], ["N", 0.1667, 0.8333, 0.0686], ["N", 0.0, 0.0, 0.0686], ["N", 0.1667, 0.3333, 0.0686], ["N", 0.3333, 0.6667, 0.0686], ["N", 0.3333, 0.1667, 0.0686], ["N", 0.5, 0.5, 0.0686], ["N", 0.6667, 0.8333, 0.0686], ["N", 0.5, 0.0, 0.0686], ["N", 0.6667, 0.3333, 0.0686], ["N", 0.8333, 0.6667, 0.0686], ["N", 0.8333, 0.1667, 0.0686], ["Ga", 0.0, 0.5, 0.1101], ["Ga", 0.1667, 0.8333, 0.1101], ["Ga", 0.0, 0.0, 0.1101], ["Ga", 0.1667, 0.3333, 0.1101], ["Ga", 0.3333, 0.6667, 0.1101], ["Ga", 0.3333, 0.1667, 0.1101], ["Ga", 0.5, 0.5, 0.1101], ["Ga", 0.6667, 0.8333, 0.1101], ["Ga", 0.5, 0.0, 0.1101], ["Ga", 0.6667, 0.3333, 0.1101], ["Ga", 0.8333, 0.6667, 0.1101], ["Ga", 0.8333, 0.1667, 0.1101], ["N", 0.1667, 0.6667, 0.1237], ["N", 0.3333, 1.0, 0.1237], ["N", 0.1667, 0.1667, 0.1237], ["N", 0.3333, 0.5, 0.1237], ["N", 0.5, 0.8333, 0.1237], ["N", 0.5, 0.3333, 0.1237], ["N", 0.6667, 0.6667, 0.1237], ["N", 0.8333, 1.0, 0.1237], ["N", 0.6667, 0.1667, 0.1237], ["N", 0.8333, 0.5, 0.1237], ["N", 0.0, 0.8333, 0.1237], ["N", 1.0, 0.3333, 0.1237], ["Ga", 0.1667, 0.6667, 0.1651], ["Ga", 0.3333, 1.0, 0.1651], ["Ga", 0.1667, 0.1667, 0.1651], ["Ga", 0.3333, 0.5, 0.1651], ["Ga", 0.5, 0.8333, 0.1651], ["Ga", 0.5, 0.3333, 0.1651], ["Ga", 0.6667, 0.6667, 0.1651], ["Ga", 0.8333, 1.0, 0.1651], ["Ga", 0.6667, 0.1667, 0.1651], ["Ga", 0.8333, 0.5, 0.1651], ["Ga", 0.0, 0.8333, 0.1651], ["Ga", 1.0, 0.3333, 0.1651], ["N", 0.0, 0.5, 0.1787], ["N", 0.1667, 0.8333, 0.1787], ["N", 0.0, 0.0, 0.1787], ["N", 0.1667, 0.3333, 0.1787], ["N", 0.3333, 0.6667, 0.1787], ["N", 0.3333, 0.1667, 0.1787], ["N", 0.5, 0.5, 0.1787], ["N", 0.6667, 0.8333, 0.1787], ["N", 0.5, 0.0, 0.1787], ["N", 0.6667, 0.3333, 0.1787], ["N", 0.8333, 0.6667, 0.1787], ["N", 0.8333, 0.1667, 0.1787], ["Ga", 0.0, 0.5, 0.2202], ["Ga", 0.1667, 0.8333, 0.2202], ["Ga", 0.0, 0.0, 0.2202], ["Ga", 0.1667, 0.3333, 0.2202], ["Ga", 0.3333, 0.6667, 0.2202], ["Ga", 0.3333, 0.1667, 0.2202], ["Ga", 0.5, 0.5, 0.2202], ["Ga", 0.6667, 0.8333, 0.2202], ["Ga", 0.5, 0.0, 0.2202], ["Ga", 0.6667, 0.3333, 0.2202], ["Ga", 0.8333, 0.6667, 0.2202], ["Ga", 0.8333, 0.1667, 0.2202], ["N", 0.1667, 0.6667, 0.2338], ["N", 0.3333, 1.0, 0.2338], ["N", 0.1667, 0.1667, 0.2338], ["N", 0.3333, 0.5, 0.2338], ["N", 0.5, 0.8333, 0.2338], ["N", 0.5, 0.3333, 0.2338], ["N", 0.6667, 0.6667, 0.2338], ["N", 0.8333, 1.0, 0.2338], ["N", 0.6667, 0.1667, 0.2338], ["N", 0.8333, 0.5, 0.2338], ["N", 0.0, 0.8333, 0.2338], ["N", 1.0, 0.3333, 0.2338], ["H", 0.3333, 1.0, 0.2554], ["H", 0.1667, 0.1667, 0.2554], ["H", 0.3333, 0.5, 0.2554], ["H", 0.5, 0.8333, 0.2554], ["H", 0.6667, 0.6667, 0.2554], ["H", 0.6667, 0.1667, 0.2554], ["H", 0.8333, 0.5, 0.2554], ["H", 0.0, 0.8333, 0.2554], ["H", 1.0, 0.3333, 0.2554], ["O", 0.8293, 0.9595, 0.8666], ["O", 0.7729, 0.6441, 0.9628], ["O", 0.0077, 0.5346, 0.9622], ["Hf", 0.3366, 0.0998, 0.727], ["Hf", 0.7957, 0.0856, 0.8885], ["B", 0.3516, 0.3383, 0.9539], ["B", 0.9872, 0.4121, 0.9051], ["O", 0.3859, 0.8525, 0.9703], ["O", 0.9465, 0.347, 0.7265], ["O", 0.9789, 0.3417, 0.672], ["Hf", 0.209, 0.2381, 0.6635], ["B", 0.773, 0.9693, 0.9487], ["O", 0.5228, 0.895, 0.7376], ["B", 0.8541, 0.3343, 0.7484], ["O", 0.2656, 0.582, 0.7192], ["O", 0.8437, 0.6262, 0.6319], ["O", 0.9332, 0.5788, 0.6894], ["Hf", 0.6654, 0.1249, 0.6497], ["B", 0.3565, 0.5213, 0.8585], ["O", 0.8738, 0.7839, 0.7226], ["O", 0.9326, 0.6276, 0.8146], ["O", 0.3216, 0.9457, 0.9267], ["O", 0.6051, 0.0451, 0.8883], ["O", 0.7939, 0.9651, 0.9204], ["O", 0.168, 0.8592, 0.9634], ["Hf", 0.375, 0.9724, 0.7982], ["O", 0.0039, 0.8599, 0.9112], ["O", 0.6885, 0.6789, 0.9214], ["O", 0.3867, 0.36, 0.9234], ["O", 0.9848, 0.4614, 0.6317], ["O", 0.3224, 0.1568, 0.6348], ["O", 0.258, 0.4316, 0.8773], ["B", 0.9916, 0.9646, 0.6594], ["O", 0.7627, 0.0335, 0.6758], ["B", 0.4536, 0.3947, 0.8382], ["B", 0.7609, 0.9382, 0.6557], ["O", 0.4724, 0.5085, 0.8538], ["O", 0.4798, 0.4608, 0.965], ["O", 0.7522, 0.3726, 0.8536], ["Hf", 0.9321, 0.174, 0.702], ["O", 0.5257, 0.3282, 0.8457], ["O", 0.0704, 0.8963, 0.6694], ["B", 0.6328, 0.3627, 0.8647], ["Hf", 0.149, 0.0077, 0.9349], ["O", 0.2482, 0.806, 0.7745], ["B", 0.9907, 0.3397, 0.6416], ["O", 0.9516, 0.7694, 0.7778], ["O", 0.3122, 0.6649, 0.6317], ["O", 0.2225, 0.698, 0.9383], ["Hf", 0.6055, 0.4478, 0.9311], ["Hf", 0.1927, 0.3369, 0.9132], ["B", 0.2753, 0.8385, 0.9493], ["O", 0.3687, 0.1061, 0.7709], ["O", 0.8662, 0.2066, 0.6307], ["O", 0.7229, 0.2668, 0.6848], ["O", 0.1241, 0.3319, 0.6345], ["O", 0.3234, 0.1967, 0.9618], ["O", 0.1234, 0.9671, 0.7335], ["O", 0.5646, 0.6709, 0.7927], ["O", 0.2106, 0.8165, 0.6335], ["Hf", 0.3314, 0.4336, 0.724], ["Hf", 0.8385, 0.8145, 0.8909], ["O", 0.9372, 0.4932, 0.8976], ["O", 0.2951, 0.0579, 0.8741], ["B", 0.7308, 0.7224, 0.9489], ["O", 0.1957, 0.6738, 0.6724], ["O", 0.4597, 0.4641, 0.6347], ["O", 0.8473, 0.6771, 0.8677], ["Hf", 0.9214, 0.5573, 0.8579], ["O", 0.7632, 0.8834, 0.78], ["B", 0.1095, 0.574, 0.9429], ["O", 0.8668, 0.4511, 0.7608], ["Hf", 0.2681, 0.2179, 0.7845], ["Hf", 0.0325, 0.7894, 0.7064], ["B", 0.2372, 0.7112, 0.6453], ["O", 0.6813, 0.3048, 0.632], ["O", 0.2253, 0.3514, 0.9591], ["O", 0.9568, 0.2813, 0.8955], ["O", 0.2948, 0.1393, 0.6868], ["O", 0.7177, 0.8323, 0.9622], ["O", 0.4777, 0.0153, 0.6308], ["Hf", 0.3186, 0.7726, 0.7358], ["Hf", 0.7935, 0.4786, 0.6581], ["O", 0.7805, 0.0783, 0.9623], ["Hf", 0.3133, 0.004, 0.6592], ["O", 0.5474, 0.2122, 0.7218], ["O", 0.1478, 0.3072, 0.702], ["O", 0.4986, 0.5828, 0.7454], ["O", 0.0896, 0.6623, 0.7327], ["B", 0.3062, 0.0383, 0.846], ["O", 0.3758, 0.9582, 0.8418], ["O", 0.7575, 0.2043, 0.7566], ["O", 0.3135, 0.7553, 0.8815], ["O", 0.122, 0.6181, 0.8508], ["O", 0.233, 0.3917, 0.7674], ["O", 0.0736, 0.0854, 0.7813], ["O", 0.0554, 0.0442, 0.6338], ["O", 0.2687, 0.0689, 0.8208], ["B", 0.5931, 0.193, 0.6974], ["O", 0.5597, 0.9962, 0.794], ["O", 0.3244, 0.2652, 0.7411], ["O", 0.0966, 0.4609, 0.9252], ["O", 0.8415, 0.8783, 0.6564], ["O", 0.3905, 0.4203, 0.6817], ["O", 0.7784, 0.7249, 0.813], ["O", 0.2864, 0.8997, 0.7092], ["B", 0.7019, 0.7612, 0.7954], ["O", 0.1176, 0.5105, 0.7867], ["Hf", 0.3975, 0.9534, 0.8871], ["B", 0.8853, 0.711, 0.8029], ["B", 0.2542, 0.6639, 0.8593], ["Hf", 0.0732, 0.5155, 0.6988], ["O", 0.1166, 0.1416, 0.9115], ["B", 0.5003, 0.4603, 0.6619], ["Hf", 0.949, 0.9343, 0.7539], ["O", 0.3399, 0.6224, 0.8459], ["O", 0.0237, 0.0826, 0.6798], ["O", 0.5051, 0.0794, 0.6796], ["O", 0.3553, 0.6367, 0.7746], ["O", 0.6241, 0.3869, 0.8932], ["O", 0.6704, 0.9186, 0.6335], ["O", 0.623, 0.4768, 0.6708], ["B", 0.4775, 0.6299, 0.7699], ["B", 0.2305, 0.5062, 0.7775], ["O", 0.8649, 0.0468, 0.7357], ["Hf", 0.6804, 0.0053, 0.7625], ["Hf", 0.0289, 0.619, 0.7753], ["O", 0.3658, 0.352, 0.8158], ["O", 0.0137, 0.9986, 0.9628], ["O", 0.651, 0.3441, 0.9579]]}, "definitions": "The barrier for holes is the channel's valence edge less the insulator's, and that for electrons is the insulator's conduction edge less the channel's. By our own rule, the glass's valence edge passes over one filled level for every 20 anions, which in oxides usually puts it 0.2 to 0.7 eV under the highest, and with nitrogen can put it further. Its conduction edge passes over up to as many empty levels that are spread over fewer than ten atoms.", "run_times": ["r²SCAN and HSE06 on the channel's crystal (4 atoms): 11 s on 16 vCPUs (Intel Xeon).", "melt, quench and vibrations of the glass with PET-MAD, 6 runs (110 atoms): 899 to 1,088 s each on 4 vCPUs (Intel Xeon).", "r²SCAN relaxation of the glass in the DFT code, 6 runs (110 atoms): 247 to 1,365 s each on 16 vCPUs (AMD EPYC, Intel Xeon).", "levels of the glass in the DFT code, once with HSE06 and twice with dielectric-dependent PBE0, 6 runs (110 atoms): 320 to 625 s each on 16 vCPUs (AMD EPYC, Intel Xeon).", "melt and quench of the insulator on the channel with PET-MAD, 10 runs (298 atoms): 925 to 2,507 s each on 16 vCPUs (AMD EPYC, Intel Xeon).", "r²SCAN relaxation of the stack in the DFT code, 10 runs (388 atoms): 523 to 1,309 s each on 16 vCPUs (AMD EPYC, Intel Xeon)."]}